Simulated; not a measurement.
{"formula": "LaRh2", "space_group": "Fd-3m", "property": "the formation energy and the cohesive energy", "method": {"name": "the RPA on formation and cohesion, starting from the crystal as relaxed in r²SCAN", "program": "VASP 6.6.1", "as_run": ["VASP calculated the energy by the RPA, with exact exchange, on r²SCAN's orbitals, for the structure that r²SCAN relaxed, and moved no atom."], "by_quantity": ["formation energy: RPA"], "in_general": "Exact exchange plus correlation in the random-phase approximation (RPA), on r²SCAN's orbitals, for the relaxed crystal, its elements and most free atoms, without vibrations. It takes metals and magnets. In our tests it missed 41 measured formation enthalpies by 0.05 eV per atom on average, and r²SCAN by 0.07. Twelve light insulators' cohesive energies were 0.1 to 0.4 eV per atom below the measurements in Goldzak et al. (2022). VASP gives the exchange and correlation energies. In a second check, our DFT code repeats them for the crystal and most elements, but no free atom. Our own scripts combine and extrapolate runs with several cutoffs, k-meshes, boxes and frozen cores.", "caveats": ["The error is judged from the changes with the k-mesh and from tests against a second program. It leaves out the RPA's own error.", "The RPA's orbitals, r²SCAN's and not PBEsol's, were chosen here partly because they matched measured energies and volumes slightly better, in tests that may have included this crystal."]}, "notes": ["VASP calculated the energy by the RPA, with exact exchange, on r²SCAN's orbitals, for the structure that r²SCAN relaxed, and moved no atom.", "The error is judged from the changes with the k-mesh and from tests against a second program. It leaves out the RPA's own error. Between two forms of one formula the elements cancel, which usually leaves an error of 0.01 to 0.025 eV per atom. The calculations went as far as 64 k-points for LaRh₂, with reduced cutoffs on the finest mesh."], "structure": {"origin_choice": 2, "cell": {"a": 7.651}, "sites": [["La", "8a", 0.125, 0.125, 0.125], ["Rh", "16d", 0.5, 0.5, 0.5]], "relaxed_in": "r²SCAN", "starting_structure": "a measured one from the Crystallography Open Database"}, "values": {"formation_energy_by_the_RPA_in_eV_per_atom": -0.62, "cohesive_energy_by_the_RPA_in_eV_per_atom": null}, "notes_on_the_results": {"notes": ["Formation energy by the RPA: −0.62 ± 0.04 eV per atom, from double hcp La (space group P6_3/mmc) and fcc Rh (space group Fm-3m), whose energies were found beforehand. Solid La and Rh are as r²SCAN+rVV10 relaxed them.", "r²SCAN itself gives a formation energy of −0.731 eV per atom.", "There is no cohesive energy by the RPA, since this set-up has no energy for a free atom of La. r²SCAN itself gives a cohesive energy of 5.67 eV per atom."], "on_the_method": {"uncertainty_of_the_calculation": {"formation energy": "0.04 eV per atom"}}}, "run_times": {"this_calculation": ["Choice of k-meshes: 1 s on 4 vCPUs (AMD EPYC).", "VASP, r²SCAN ground state (6 atoms, 12×12×12 k-mesh): 1.9 min on 16 vCPUs (AMD EPYC).", "VASP, RPA@r²SCAN total energy with its ground state (6 atoms, 3×3×3 k-mesh, 460 eV cutoff, all bands, 307 eV response cutoff): 41 min on 32 vCPUs (Intel Xeon).", "VASP, RPA@r²SCAN total energy at reduced cutoffs with its ground state, 2 runs (6 atoms, 380 eV cutoff, bands to 199 eV, 135 eV response cutoff): 5.2 min (3×3×3 k-mesh) and 10 min (32 k-points) on 16 vCPUs (AMD EPYC).", "VASP, RPA@r²SCAN total energy at reduced cutoffs with its ground state (6 atoms, 4×4×4 k-mesh, 380 eV cutoff, bands to 199 eV, 135 eV response cutoff): 12 min on 32 vCPUs (AMD EPYC).", "Together these used 33 vCPU-hours."]}}